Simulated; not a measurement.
{"fragment": "Ru(CH3)Cl(CO)3", "formula": "RuC4H3O3Cl", "face": "Ru(0001)", "about": "Part of a network of reactions for the thermal atomic layer deposition of Ru on itself. The slab was cut from the crystal at rev-vdW-DF2's lattice (a = 2.711, c = 4.276 Å), and is 6.4 Å thick, with its lowest 50% of atoms held. In rev-vdW-DF2's tests of this slab with Cl, CO and an adatom, a finer k-mesh than the energies' moved an energy of adsorption by up to 0.01 eV (0.5%), a wider cell (where the site was the same) by 0.01 eV (0.6%), and more held layers by 0.07 eV (3.3%), where the percentages are of those energies' mean size.", "method": "Plane-wave PAW DFT. rev-vdW-DF2 made the structures and vibrations, from starts that learned potentials proposed, and r²SCAN+rVV10, optB88-vdW and RPBE are single points on those structures. optB88-vdW is close kin to rev-vdW-DF2, so their agreement shows little, and RPBE has no dispersion, so it binds large fragments too weakly. A star marks what is adsorbed. Each fragment is alone in its cell on a clean face, where a film that grows is crowded and rough. Energies are electronic, with no zero-point energy unless they say so. The slab is Ru64, with its lowest 32 atoms held, in a cell of 1.02 nm² by 25 Å, with a dipole correction. Its k-mesh is 2×2 shifted for structures and 3×3 shifted for energies, which are extrapolated from a Gaussian smearing of 0.2 eV. Each energy had a search for lower electronic states. rev-vdW-DF2's also tested for a magnet, and the other methods have spin only where it found one. Free molecules and solids were relaxed in rev-vdW-DF2 too, in cells and meshes of their own, and each method has one cutoff for them and the slab. Atoms count as bonded within 1.22 times the sum of their covalent radii plus 0.1 Å, and hollows of different stacking aren't told apart. Wavenumbers are with the slab held still, so by the reduced mass the stretch of a bond to one of its atoms is too low, by up to about half where that atom is much the lighter.", "search": "The learned potential PET-MAD relaxed 112 starts, which were made by docking it at random sites. It then tried 96 changes to the lowest. Another learned potential relaxed 144 more starts. DFT relaxed 5 of the proposed structures.", "known_errors": ["Against 9 binding energies of H, O and small molecules on Ru, Rh and Ir, derived from measurements, the mean absolute error was 0.33 eV (29% of the mean size) in rev-vdW-DF2, 0.49 (43%) in r²SCAN+rVV10, 0.33 (29%) in optB88-vdW and 0.29 (25%) in RPBE. In rev-vdW-DF2, all of them were too strong. RPBE's error is mostly that of NH₃ and two alkanes, which it binds too weakly or not at all. In rev-vdW-DF2, 7 differences between them of over 0.2 eV (0.61 on average) were 25% off, and 100% had the right sign. So rev-vdW-DF2 missed our pass mark (0.2 eV and 25%, with differences under 50% off and 85% right in sign). Trends between faces are barely tested. No measured case had a halogen, a precursor or a large ligand, or was on Mo or a compound.", "In all 26 whole reactions that were checked against tabulated enthalpies (of metal halides, carbonyls and RuO₄), all four methods put the way from the gaseous precursor to the film too far uphill, by a mean 1.6 to 1.9 eV a molecule (47% to 57% of the mean size). Their spread doesn't show this error, and how it's shared among the steps is unknown.", "A random 75 early fragments were searched again, about three times as hard and from another seed. In rev-vdW-DF2 that found a state over 0.1 eV lower (3% of a mean formation energy) in 6 of them, by at most 0.8 eV. The larger ones among them had had about 50 to 65 starts on PET-MAD, where later ones have 112."], "first_starts_that_became_something_else_on_PET-MAD": {"Ru(CH3)Cl(CO)2* + CO*": 12, "RuCl(CO)3* + CH3*": 8, "Ru(CH3)(CO)3* + Cl*": 7, "RuCl(CO)2* + CH3* + CO*": 5, "others": 3}, "formation_energy_eV": {"reaction": "Ru(solid) + 4 CH4(g) + 3 H2O(g) + HCl(g) → Ru(CH3)Cl(CO)3* + 10 H2(g)", "rev-vdW-DF2": 2.86, "r²SCAN+rVV10": 3.15, "optB88-vdW": 2.58, "RPBE": 5.17, "range": "2.59 eV, 75% of their mean size (0.57 eV without RPBE)", "signs": "agree"}, "in_rev-vdW-DF2": {"bonded": "Ru to 3 Ru; C to 3 Ru; C to 1 Ru (×2); Cl to 1 Ru", "bonds_to_the_slab_Å": {"Ru1–Ru(s)": [2.63, 2.67, 2.74], "C6–Ru(s)": [2.06, 2.09, 2.12], "C8–Ru(s)": [2.19], "C10–Ru(s)": [2.2], "Cl12–Ru(s)": [2.41]}, "own_bonds_Å": {"Ru1–C2": 2.14, "Ru1–O7": 2.26, "C6–O7": 1.24, "Ru1–C8": 1.93, "C8–O9": 1.18, "Ru1–C10": 1.96, "C10–O11": 1.18, "Ru1–Cl12": 2.54}, "bader_charge_e": -1.05, "bader_charges_e": {"Ru1": 0.79, "C2": -0.18, "C6": 0.42, "O7": -1.06, "C8": 0.77, "O9": -1.09, "C10": 0.78, "O11": -1.09, "Cl12": -0.45}, "work_function_eV": {"clean": 5.3, "with_it": 5.72}, "d_band_centre_of_the_bonded_atoms_when_clean_eV": -1.46, "largest_move_of_a_slab_atom_Å": 0.11, "wavenumbers_cm-1": "47 56 65 80 91 99 126 143 174 174 184 186 201 248 263 290 292 359 381 417 422 433 456 486 504 729 762 1151 1388 1403 1435 1767 1819 2951 3052 3068", "poses_and_their_eV_above_it_on_the_structures_mesh": [["Ru to 3 Ru; C to 3 Ru; C to 1 Ru (×2); Cl to 1 Ru", 0.0], ["Ru to 3 Ru; C to 3 Ru; C to 2 Ru; O to 1 Ru; C to 1 Ru; Cl to 1 Ru", 0.08], ["Ru to 3 Ru; C to 1 Ru (×2); Cl to 3 Ru", 0.14]], "structure_Å": "Ru1 0.00 0.00 2.19; C2 -0.23 0.03 4.32; H3 -0.43 -1.00 4.65; H4 0.75 0.38 4.68; H5 -1.03 0.70 4.65; C6 2.55 0.19 1.39; O7 2.22 0.24 2.59; C8 -1.90 -0.34 2.19; O9 -2.93 -0.47 2.76; C10 -0.26 1.94 2.30; O11 -0.42 2.89 2.97; Cl12 0.37 -2.51 2.36; Ru(s) -1.49 -0.57 0.05; Ru(s) -0.12 1.78 0.11; Ru(s) 1.24 -0.58 -0.06; Ru(s) 2.61 1.83 0.06; Ru(s) 3.96 -0.58 0.09; Ru(s) -0.10 -2.91 0.03"}, "notes_on_the_results": {"doubts": ["It has a ligand that touches its Ru only by another atom than the usual C, which is 2.68 Å away."]}, "run_times": ["a search for a fragment's poses with the learned potential PET-MAD (76 atoms): 1,007 s on 16 vCPUs (AMD EPYC).", "relaxations with a learned potential, and not DFT (76 atoms): 12 s on one shared H100.", "rev-vdW-DF2 relaxation of a slab, 6 runs (64 to 76 atoms): 29 to 572 s each on 16 vCPUs (AMD EPYC, Intel Xeon).", "rev-vdW-DF2 single point on a slab, with a search for lower electronic states, 4 runs (64 to 76 atoms): 18 to 319 s each on 16 vCPUs (AMD EPYC).", "r²SCAN+rVV10 single point on a slab, with a search for lower electronic states, 2 runs (64 to 76 atoms): 115 to 297 s each on 16 vCPUs (AMD EPYC, Intel Xeon).", "optB88-vdW single point on a slab, with a search for lower electronic states, 2 runs (64 to 76 atoms): 35 to 122 s each on 16 vCPUs (AMD EPYC, Intel Xeon).", "RPBE single point on a slab, with a search for lower electronic states, 2 runs (64 to 76 atoms): 31 to 63 s each on 16 vCPUs (AMD EPYC, Intel Xeon).", "rev-vdW-DF2 force constants of an adsorbate by finite differences in the DFT code, 2 runs (76 atoms): 501 to 688 s each on 16 vCPUs (AMD EPYC)."]}